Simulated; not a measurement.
{"fragment": "MoO2Cl2", "formula": "MoO2Cl2", "covered_by": "I*, 7 in the cell, or 5.6 a nm²", "face": "tetragonal MoSi₂(112)", "about": "Part of a network of reactions for the thermal atomic layer deposition of MoSi2 on itself. The slab was cut from the crystal at rev-vdW-DF2's lattice (a = 3.215, c = 7.867 Å), and is 8.3 Å thick, with its lowest 57% of atoms held and Si outermost. In rev-vdW-DF2 it had the lowest surface energy of 19 endings of 9 low-index faces that aren't polar, each in its smallest cell, at chemical potentials midway between those of the film's equilibria with its two neighbouring solids. In rev-vdW-DF2's tests of this slab with Cl, CO and an adatom, a finer k-mesh than the energies' moved an energy of adsorption by up to 0.02 eV (1.8%), a wider cell (where the site was the same) by 0.03 eV (2.3%), and more held layers by 0.09 eV (7.4%), where the percentages are of those energies' mean size. Its outer atoms shift off their symmetric places, in patterns that lie within 0.02 eV a cell of one another. The film is taken to be this form of the crystal, though it may grow in another, or be amorphous.", "method": "Plane-wave PAW DFT in our DFT code. rev-vdW-DF2 made the structures and vibrations, from starts that learned potentials proposed, and r²SCAN+rVV10, optB88-vdW and RPBE are single points on those structures. optB88-vdW is close kin to rev-vdW-DF2, so their agreement shows little. RPBE has no dispersion, so it binds large fragments too weakly, to the slab and to each other. A star marks what is adsorbed. Energies are electronic, with no zero-point energy unless they say so. PET-MAD ran with D3 dispersion. The slab is Mo24Si60, with its lowest 48 atoms held, in a cell of 1.24 nm² by 30 Å, with a dipole correction. Its k-mesh is 2×2 shifted for structures and 3×3 for energies, which are extrapolated from a Gaussian smearing of 0.2 eV. Each energy had a search for lower electronic states. rev-vdW-DF2's also tested for a magnet, and the other methods have spin only where it found one. In a bond or a structure the slab's atoms are marked (s) and the layer's (l), and z is from the slab's highest atom under the layer alone. Atoms count as bonded within 1.22 times the sum of their covalent radii plus 0.1 Å, and hollows of different stacking aren't told apart. Wavenumbers are with the slab held still, so by the reduced mass the stretch of a bond to one of its atoms is too low, by up to about half where that atom is much the lighter. The layer is held still too, so the stretch of a heavy atom's bond to one of its light atoms can be several times too low. The layer's copies are spectators, and whatever the equation names is added to them. Every structure has that same count, which stay whole on the slab but are arranged anew, and its energy is taken against the layer alone, as its own search arranged it, which needn't be the lowest way. What is added can squeeze the spectators into the rest of a small cell, which can cost more than on a wide face at this coverage. Only a metal atom that is added, bare or in a complex, may bond to spectators, and not if one of its ligands is their like. Any other bond to one counts as another species, and so as another step. Whether such a layer would form, or last at a process's temperature, isn't tested here.", "the_layer_alone_in_rev-vdW-DF2": {"copies_by_their_bonds": {"I to 1 Si": 6, "I to 1 Mo and 2 Si": 1}, "it_rebuilds_the_face": "It moves atoms of the slab by up to about 1.0 Å."}, "known_errors": ["Against 9 binding energies of H, O and small molecules on Ru, Rh and Ir, derived from measurements, the mean absolute error was 0.33 eV (29% of the mean size) in rev-vdW-DF2, 0.49 (43%) in r²SCAN+rVV10, 0.33 (29%) in optB88-vdW and 0.29 (25%) in RPBE. In rev-vdW-DF2, all of them were too strong. RPBE's error is mostly that of NH₃ and two alkanes, which it binds too weakly or not at all. In rev-vdW-DF2, 7 differences between them of over 0.2 eV (0.61 on average) were 25% off, and 100% had the right sign. So rev-vdW-DF2 missed our pass mark (0.2 eV and 25%, with differences under 50% off and 85% right in sign). Trends between faces are barely tested. No measured case had a halogen, a precursor or a large ligand, or was on Mo or a compound.", "In all 26 whole reactions that were checked against tabulated enthalpies (of metal halides, carbonyls and RuO₄), all four methods put the way from the gaseous precursor to the film too far uphill, by a mean 1.6 to 1.9 eV a molecule (47% to 57% of the mean size). Their spread doesn't show this error, and how it's shared among the steps is unknown.", "That check is of clean faces. Among spectators only two values were checked, water's binding among O on Ru and CO's barrier to burning among O on Rh (with 0.44 of a layer, against the measured 0.5), and the mean absolute error was 0.18 eV (20% of the mean size) in rev-vdW-DF2, 0.33 (37%) in r²SCAN+rVV10, 0.18 (21%) in optB88-vdW and 0.27 (30%) in RPBE. These are too few for a pass.", "A lower arrangement may exist. A fragment that is no step's reactant has seldom had such a start.", "Of 161 random states and tops on covered faces, a search twice as long from another seed found one lower by over 0.1 eV for 29 (18%), by 1.12 eV at most, and only a higher one for 25. It found one for 1 of the 2 that had none.", "In 14 random cases with no spin in the narrower cells, VASP's r²SCAN+rVV10 gave the saddles' heights over their two ends within 0.008 eV of this program's on average (1.0% of their mean size), and 0.04 eV at worst."], "search": "The learned potential PET-MAD relaxed 112 starts, and then 96 changes to the lowest. The starts brought the free molecule down onto the layer or into a hole in it, or took its poses from the clean face, so a lower form may lie behind a barrier. Some were set aside, as one of the slab's atoms left its site (19 starts); it broke up (7 starts); two spectators came within bonding distance (6 starts); a spectator rose out of contact with the slab (1 start). Another learned potential relaxed the lowest again. DFT relaxed 6 of the proposed structures. The given state is from one that was taken from the path of a step.", "reaction": "MoO2Cl2(g) → MoO2Cl2*", "its_energy_eV": {"covered": {"rev-vdW-DF2": -1.68, "r²SCAN+rVV10": -2.14, "optB88-vdW": -1.65, "RPBE": 1.03, "range": "3.17 eV, 195% of their mean size (0.49 eV without RPBE)", "signs": "differ, but only by RPBE's"}, "clean": {"rev-vdW-DF2": -2.96, "r²SCAN+rVV10": -3.25, "optB88-vdW": -3.02, "RPBE": -1.4}}, "rise_from_the_clean_face_eV": {"rev-vdW-DF2": 1.29, "r²SCAN+rVV10": 1.11, "optB88-vdW": 1.37, "RPBE": 2.43, "range": "1.32 eV, 85% of their mean size (0.26 eV without RPBE)", "signs": "agree"}, "entrance": "PET-MAD pressed the molecule through the layer onto the slab and lifted it off in several ways, and DFT relaxed only the highest point of the lowest one or two, with the height of its centre held and springs that keep its bonds from stretching far, which can raise it. A point whose layer then moved by over 0.8 Å is passed over, so the easiest way in may be lower. It lay 1.7 Å from the slab, and at -0.10 eV against the free molecule in rev-vdW-DF2. So no clear barrier over the gas was seen, but the potential may hide one further in. The layer moved by up to 0.6 Å in that relaxation, so a point further in may lie higher.", "in_rev-vdW-DF2": {"bonded": "Mo to 2 Mo and 5 Si; Cl to 1 Si; O to 1 Mo and 1 Si; O to 2 Si; Mo to a spectator's I", "bonded_on_the_clean_face": "Mo to 1 Mo and 3 Si; O to 1 Si (×2)", "bonds_to_the_slab_Å": {"Mo1–Si(s)": [2.54, 2.63, 2.69, 2.88, 3.02], "Mo1–Mo(s)": [3.17, 3.32], "Cl2–Si(s)": [2.18], "O4–Si(s)": [1.72], "O4–Mo(s)": [2.09], "O5–Si(s)": [1.74, 1.77]}, "own_bonds_Å": {"Mo1–Cl2": 2.61, "Mo1–Cl3": 2.42, "Mo1–O4": 2.21, "Mo1–O5": 2.16}, "bader_charge_e": -2.91, "bader_charges_e": {"Mo1": 1.12, "Cl2": -0.64, "Cl3": -0.53, "O4": -1.33, "O5": -1.53}, "work_function_eV": {"the_layer_alone": 5.22, "with_it": 5.29}, "to_the_nearest_spectators_Å": ["Mo1–I(l) 2.96", "Cl2–I(l) 3.54", "Cl2–I(l) 3.62"], "structure_Å": "Mo1 0.00 0.00 0.58; Cl2 -2.14 0.86 1.80; Cl3 0.59 -0.51 2.87; O4 1.42 -1.66 0.22; O5 -0.98 -1.91 0.80; Si(s) -0.03 -0.24 -2.09; Mo(s) 2.39 -0.98 -1.51; Mo(s) -0.75 2.18 -1.61; Si(s) 1.66 1.41 -0.89; Si(s) -1.67 -1.90 -0.80; Si(s) 0.36 -3.00 0.38; Si(s) -2.27 0.64 -0.36; I(l) 0.88 2.49 1.93; I(l) -4.60 -1.63 1.28; I(l) -5.04 2.97 2.24"}, "doubts": ["Some of these results are doubtful; see the notes after them."], "notes_on_the_results": {"doubts": ["MoO2Cl2*, with the layer, moves an atom of the slab by about 1.16 Å, so it doesn't simply lie on the face as that was cut.", "In rev-vdW-DF2 1 of 5 starts of MoO2Cl2* on the clean face didn't stay as they were. The lowest of those became MoOCl2* + O*, 0.07 eV below the given state, which may be short-lived."]}, "run_times": ["a search for a fragment's layers with the learned potential PET-MAD (102 atoms): 2,400 s on 16 vCPUs (AMD EPYC).", "anneals by molecular dynamics, and relaxations with a learned potential, and not DFT (91 atoms): 99 s on one shared H100.", "relaxations with a learned potential, and not DFT, 2 runs (91 to 96 atoms): 1 to 2 s each on one shared H100.", "rev-vdW-DF2 relaxation of a slab in our DFT code, 11 runs (91 to 96 atoms): 82 to 397 s each on 16 vCPUs (AMD EPYC, Intel Xeon).", "rev-vdW-DF2 single point on a slab in our DFT code, with a search for lower electronic states, 7 runs (91 to 96 atoms): 32 to 595 s each on 16 vCPUs (AMD EPYC, Intel Xeon).", "a search for a fragment's poses with the learned potential PET-MAD (89 atoms): 1,492 s on 16 vCPUs (AMD EPYC).", "a search for a fragment's poses among spectators with the learned potential PET-MAD (96 atoms): 2,239 s on 16 vCPUs (Intel Xeon).", "r²SCAN+rVV10 single point on a slab in our DFT code, with a search for lower electronic states, 4 runs (91 to 96 atoms): 152 to 519 s each on 16 vCPUs (AMD EPYC, Intel Xeon).", "optB88-vdW single point on a slab in our DFT code, with a search for lower electronic states, 4 runs (91 to 96 atoms): 63 to 221 s each on 16 vCPUs (AMD EPYC, Intel Xeon).", "RPBE single point on a slab in our DFT code, with a search for lower electronic states, 4 runs (91 to 96 atoms): 41 to 602 s each on 16 vCPUs (AMD EPYC, Intel Xeon).", "rev-vdW-DF2 force constants of an adsorbate by finite differences in our DFT code (96 atoms): 619 s on 16 vCPUs (AMD EPYC).", "rev-vdW-DF2 relaxation with a molecule's height held in our DFT code, with the learned potential PET-MAD choosing the steps, 2 runs (96 atoms): 957 to 1,001 s each on 16 vCPUs (Intel Xeon)."]}